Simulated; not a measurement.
{"formula": "BaMg2Sn2O7", "space_group": "I4/mmm", "property": "band gap", "method": {"name": "HSE06, without phonons or spin–orbit coupling, but for the values that name the coupling", "program": "dft", "known_error": "In our tests on 31 oxides and halides of Zn, Cd, Ga, In, Ge, Sn or Sb, HSE06's gap was nearly always narrower than the measured one, by 0.55 eV on average."}, "notes": ["The change that spin–orbit coupling makes to the gap is from HSE06 made self-consistent with it.", "Coordinates of k are in the reciprocal axes of the conventional cell."], "values": {"band_gap_eV": 3.2, "gap_type": "indirect", "valence_top_at": "zone-boundary point k = (0.5, 0.5, 0)", "conduction_bottom_at": "Γ", "least_direct_gap_eV": 3.95, "least_direct_gap_at": "Γ", "band_gap_with_spin_orbit_eV": 3.2, "least_direct_gap_with_spin_orbit_eV": 3.92}, "structure": {"cell": {"a": 4.144, "c": 17.229}, "sites": [["Ba", "2a", 0, 0, 0], ["Mg", "4d", 0, 0.5, 0.25], ["Sn", "4e", 0, 0, 0.3826], ["O", "2b", 0, 0, 0.5], ["O", "4e", 0, 0, 0.2639], ["O", "8g", 0, 0.5, 0.1228]], "relaxed_in": "r²SCAN", "starting_structure": "a calculated one from the Alexandria database"}, "ground_state": {"method": "r²SCAN", "program": "dft", "energy_above_hull_meV_per_atom": 44, "band_gap_eV": 2.21, "band_gap_with_spin_orbit_eV": 2.21, "magnetic_order": "none"}, "run_times": {"this_property": ["HSE06 single point with band energies, 2 runs (12 atoms, bands at 1 k-point): 13 s (25 k-points) and 16 s (64 k-points) on 16 vCPUs (AMD EPYC).", "HSE06+SOC single point with band energies (12 atoms, 25 k-points, bands at 1 k-point): 40 s on 16 vCPUs (AMD EPYC).", "Together these used 18 vCPU-minutes."]}}